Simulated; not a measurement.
{"material": "monolayer TiS₃ on Ir(110)", "family": "contacts to monolayer semiconductors", "design": {"channel": "TiS3", "contact": "Ir", "face": "(110)"}, "system": "monolayer TiS₃ on Ir(110)", "channel": "TiS₃", "contact": "Ir", "contact_structure": "fcc", "contact_face": "(110)", "method": "One unstrained sheet on a slab of the contact, relaxed in r²SCAN+rVV10 by our DFT code, with 0.1 eV of Gaussian smearing, from a structure that the learned potential PET-MAD had chosen and relaxed. The Fermi level and the electrostatic potential are from r²SCAN+rVV10 single points in our DFT code. The work of separation is from r²SCAN+rVV10 single points on the whole and its two parts, in our DFT code. The free sheet's HSE06 band edges, from our DFT code, with corrections for spin–orbit coupling and the k-mesh from r²SCAN+rVV10 in VASP 6.6.1 (our patched build), are placed by the electrostatic potential at the sheet's innermost atoms. The values are the cells' weighted mean. The sheet can shift the work function even of this contact's underside, so that is taken from a single point on each bare slab, with the contact's atoms left in place, in r²SCAN+rVV10 in our DFT code. The change in the vacuum level is counted from that bare underside too, so it includes any change that the sheet makes by moving the contact's top atoms.", "check_against_measurements": {"summary": "Against published spectra of 18 monolayers on clean conductors (such as those of Bruix et al.), hole barriers were 0.20 eV off (root mean square, and 0.64 at worst), and the change from one channel to another 0.13 eV off, while three monolayer transistors' electron barriers (Xing et al. and Liu et al.) were 0.16 to 0.63 eV under the calculated ones. The change from one contact to another is much less sure: in those spectra it was 0.23 eV off, no better than predicting no change (0.20), and in devices, mostly of thicker flakes that were calculated as one sheet, it was 0.34 eV off against 0.42, a gain that rests on one laboratory's series, with only 5 of 14 large calculated changes measured at half their size or more. One more measured contact gave no result, as its relaxation didn't settle. A later comparison, with one spectrum each of MoSSe, WSSe, PtTe₂, phosphorene, arsenene and PbI₂ (such as that of Sakano et al.), was worse: their hole barriers were 0.38 eV off (0.73 for phosphorene), and a change of channel 0.41 eV, against 0.73 for predicting none. Beyond those, only the dichalcogenides of Mo and W, PtSe₂, InSe and GaSe were compared. The other properties, the metallic compounds and most of the other contacts weren't.", "properties": {"electron barrier": {"bar": "missed, with an error of 0.23 eV in a change of contact in spectra, against 0.20 for predicting no change, though it met the bar in devices and, over all the spectra, for a change of channel", "least_change_taken_as_resolved": "0.45 eV"}, "hole barrier": {"bar": "missed, with an error of 0.23 eV in a change of contact in spectra, against 0.20 for predicting no change, though it met the bar in devices and, over all the spectra, for a change of channel", "least_change_taken_as_resolved": "0.45 eV"}}, "failed": {"a barrier's change between two contacts, against spectra": "an error in a change of 0.23 eV, against a bar of 0.40 and 0.20 for predicting no change, though it beat that against devices"}}, "limits": "This is an ideal, clean and static contact to an undoped sheet, unlike a metal that is evaporated straight onto one. The free sheet's edges are moved rigidly, which leaves out the contact's screening of the gap and the mixing of their states. Barriers read from transistors can be far lower. Only pure Fe, Co and Ni have spin, and no charge density wave is looked for, though a contact's free top layer can relax into one. A thin slab's work function and the change in its vacuum level swing with its thickness, and the sheet can settle differently on each slab. Here the two slabs' changes are 0.05 eV apart (0.9% of the work function).", "caution": "Some of these results are doubtful; see the notes after them.", "definitions": "The electron barrier is the sheet's conduction edge less the Fermi level, and the hole barrier the Fermi level less its valence edge. The spacing is between the two facing planes of atoms. The work of separation parts the two without letting either relax.", "free_sheet": {"structure": "ZrSe₃ type", "lattice_A": [3.401, 5.006], "ionisation_energy_eV": 5.817, "electron_affinity_eV": 4.702}, "values": {"electron_barrier_eV": 0.222, "hole_barrier_eV": 0.893, "work_function_of_slab_underside_eV": 5.066, "vacuum_level_change_on_adding_sheet_eV": -0.097, "rigid_work_of_separation_J_per_m2": 2.875, "spacing_between_outer_planes_A": 2.077}, "cells": [{"contact_thickness": "6 planes", "contact_strains": [0.0289, -0.02], "area_A2": 136.2, "weight": 0.5, "values": {"electron_barrier_eV": 0.239, "hole_barrier_eV": 0.877, "work_function_of_slab_underside_eV": 5.065, "vacuum_level_change_on_adding_sheet_eV": -0.073, "rigid_work_of_separation_J_per_m2": 2.988, "spacing_between_outer_planes_A": 2.101}, "largest_force_eV_per_A": 0.023, "structure_from_learned_potential": {"cell_A": [[-10.203, -5.006, 0.0], [6.802, -10.012, 0.0], [0.0, 0.0, 28.568]], "symbols": ["Ti", "Ti", "S", "S", "S", "S", "S", "S", "Ti", "Ti", "S", "S", "S", "S", "S", "S", "Ti", "Ti", "S", "S", "S", "S", "S", "S", "Ti", "Ti", "S", "S", "S", "S", "S", "S", "Ti", "Ti", "S", "S", "S", "S", "S", "S", "Ti", "Ti", "S", "S", "S", "S", "S", "S", "Ti", "Ti", "S", "S", "S", "S", "S", "S", "Ti", "Ti", "S", "S", "S", "S", "S", "S", "Ir", "Ir", "Ir", "Ir", "Ir", "Ir", "Ir", "Ir", "Ir", "Ir", "Ir", "Ir", "Ir", "Ir", "Ir", "Ir", "Ir", "Ir", "Ir", "Ir", "Ir", "Ir", "Ir", "Ir", "Ir", "Ir", "Ir", "Ir", "Ir", "Ir", "Ir", "Ir", "Ir", "Ir", "Ir", "Ir", "Ir", "Ir", "Ir", "Ir", "Ir", "Ir", "Ir", "Ir", "Ir", "Ir", "Ir", "Ir", "Ir", "Ir", "Ir", "Ir", "Ir", "Ir", "Ir", "Ir", "Ir", "Ir", "Ir", "Ir", "Ir", "Ir", "Ir", "Ir", "Ir", "Ir", "Ir", "Ir", "Ir", "Ir", "Ir", "Ir", "Ir", "Ir", "Ir", "Ir", "Ir", "Ir"], "positions_A": [[-10.5, -11.333, 19.918], [-8.549, -8.834, 17.576], [-9.903, -9.123, 15.602], [-8.841, -10.335, 21.483], [-11.145, -7.436, 15.577], [-8.801, -7.397, 21.452], [-10.546, -8.839, 18.953], [-8.775, -11.332, 18.197], [-7.126, -16.367, 19.938], [-5.411, -13.91, 17.377], [-7.178, -14.957, 15.695], [-5.432, -15.405, 21.481], [-6.877, -12.822, 15.763], [-5.427, -12.386, 21.556], [-7.158, -13.87, 19.061], [-5.436, -16.345, 18.177], [-7.108, -11.358, 20.057], [-5.327, -8.849, 17.373], [-7.058, -10.01, 16.121], [-5.392, -10.353, 21.568], [-7.012, -7.976, 15.777], [-5.338, -7.32, 21.485], [-6.928, -8.837, 19.242], [-5.391, -11.364, 18.322], [-3.723, -16.391, 19.963], [-2.179, -13.871, 17.552], [-3.66, -14.75, 15.778], [-2.019, -15.379, 21.482], [-3.701, -12.717, 16.118], [-1.988, -12.361, 21.55], [-3.809, -13.881, 19.228], [-1.976, -16.359, 18.164], [-3.692, -11.355, 20.073], [-1.95, -8.933, 17.214], [-3.894, -9.991, 15.789], [-1.97, -10.323, 21.514], [-3.53, -7.865, 15.665], [-1.975, -7.363, 21.401], [-3.603, -8.858, 19.062], [-1.988, -11.38, 18.238], [-3.654, -6.335, 19.933], [-2.079, -3.941, 17.122], [-2.452, -5.362, 15.025], [-1.985, -5.326, 21.431], [-3.985, -2.981, 15.796], [-2.018, -2.418, 21.411], [-3.679, -3.878, 18.978], [-1.959, -6.353, 18.083], [-0.275, -16.346, 20.008], [1.321, -13.914, 17.392], [0.422, -15.242, 15.584], [1.44, -15.301, 21.438], [-0.625, -13.383, 15.652], [1.417, -12.373, 21.479], [-0.344, -13.857, 19.131], [1.443, -16.369, 18.19], [-0.296, -11.362, 20.005], [1.418, -8.847, 17.215], [-0.262, -9.973, 15.635], [1.406, -10.335, 21.451], [-0.27, -7.803, 15.657], [1.35, -7.366, 21.465], [-0.276, -8.852, 18.989], [1.35, -11.378, 18.158], [0.022, 0.036, 13.523], [-1.749, -1.948, 13.537], [1.01, -4.645, 13.539], [3.886, -7.322, 13.559], [-3.602, -3.892, 13.64], [-0.844, -6.601, 13.726], [2.178, -9.326, 13.506], [-5.568, -5.716, 13.56], [-2.722, -8.442, 13.489], [0.18, -11.003, 13.633], [-7.323, -7.725, 13.528], [-4.443, -10.412, 13.554], [-1.507, -13.051, 13.542], [-3.922, -12.699, 12.29], [4.473, -9.635, 12.267], [0.543, -2.318, 12.251], [3.397, -5.024, 12.289], [2.644, -11.587, 12.27], [-1.291, -4.254, 12.237], [1.546, -6.941, 12.297], [-6.006, -3.428, 12.276], [-3.18, -6.152, 12.218], [-0.276, -8.832, 12.246], [-7.859, -5.371, 12.263], [-5.008, -8.077, 12.259], [-2.106, -10.767, 12.273], [-4.448, -10.397, 10.929], [3.924, -7.316, 10.929], [0.0, 0.0, 10.929], [-7.325, -7.702, 10.929], [2.093, -9.242, 10.929], [-1.831, -1.925, 10.929], [1.046, -4.621, 10.929], [0.262, -11.167, 10.929], [-3.663, -3.851, 10.929], [-0.785, -6.546, 10.929], [-1.57, -13.093, 10.929], [-5.494, -5.776, 10.929], [-2.616, -8.472, 10.929], [-4.971, -8.087, 9.563], [3.401, -5.006, 9.563], [-3.924, -12.708, 9.563], [-7.849, -5.391, 9.563], [1.57, -6.931, 9.563], [4.448, -9.627, 9.563], [0.523, -2.31, 9.563], [-0.262, -8.857, 9.563], [2.616, -11.552, 9.563], [-1.308, -4.236, 9.563], [-2.093, -10.782, 9.563], [-6.017, -3.466, 9.563], [-3.139, -6.161, 9.563], [-5.494, -5.776, 8.145], [-7.325, -7.702, 8.145], [-4.448, -10.397, 8.145], [-1.57, -13.093, 8.145], [1.046, -4.621, 8.145], [3.924, -7.316, 8.145], [-10.203, -5.006, 8.145], [-0.785, -6.546, 8.145], [2.093, -9.242, 8.145], [-1.831, -1.925, 8.145], [-2.616, -8.472, 8.145], [0.262, -11.167, 8.145], [-3.663, -3.851, 8.145], [-6.017, -3.466, 7.0], [-7.849, -5.391, 7.0], [-4.971, -8.087, 7.0], [-2.093, -10.782, 7.0], [0.523, -2.31, 7.0], [3.401, -5.006, 7.0], [-3.924, -12.708, 7.0], [-1.308, -4.236, 7.0], [1.57, -6.931, 7.0], [4.448, -9.627, 7.0], [-3.139, -6.161, 7.0], [-0.262, -8.857, 7.0], [2.616, -11.552, 7.0]]}, "structure_after_dft": {"cell_A": [[-10.203, -5.006, 0.0], [6.802, -10.012, 0.0], [0.0, 0.0, 28.568]], "symbols": ["Ti", "Ti", "S", "S", "S", "S", "S", "S", "Ti", "Ti", "S", "S", "S", "S", "S", "S", "Ti", "Ti", "S", "S", "S", "S", "S", "S", "Ti", "Ti", "S", "S", "S", "S", "S", "S", "Ti", "Ti", "S", "S", "S", "S", "S", "S", "Ti", "Ti", "S", "S", "S", "S", "S", "S", "Ti", "Ti", "S", "S", "S", "S", "S", "S", "Ti", "Ti", "S", "S", "S", "S", "S", "S", "Ir", "Ir", "Ir", "Ir", "Ir", "Ir", "Ir", "Ir", "Ir", "Ir", "Ir", "Ir", "Ir", "Ir", "Ir", "Ir", "Ir", "Ir", "Ir", "Ir", "Ir", "Ir", "Ir", "Ir", "Ir", "Ir", "Ir", "Ir", "Ir", "Ir", "Ir", "Ir", "Ir", "Ir", "Ir", "Ir", "Ir", "Ir", "Ir", "Ir", "Ir", "Ir", "Ir", "Ir", "Ir", "Ir", "Ir", "Ir", "Ir", "Ir", "Ir", "Ir", "Ir", "Ir", "Ir", "Ir", "Ir", "Ir", "Ir", "Ir", "Ir", "Ir", "Ir", "Ir", "Ir", "Ir", "Ir", "Ir", "Ir", "Ir", "Ir", "Ir", "Ir", "Ir", "Ir", "Ir", "Ir", "Ir"], "positions_A": [[-10.466, -11.322, 19.829], [-8.514, -8.848, 17.58], [-9.934, -9.135, 15.629], [-8.799, -10.327, 21.41], [-11.141, -7.405, 15.604], [-8.807, -7.382, 21.401], [-10.529, -8.814, 18.948], [-8.756, -11.266, 18.136], [-7.139, -16.368, 19.85], [-5.534, -13.847, 17.193], [-7.093, -15.116, 15.613], [-5.446, -15.371, 21.409], [-6.936, -12.407, 15.762], [-5.389, -12.367, 21.438], [-7.212, -13.84, 18.885], [-5.451, -16.347, 18.117], [-7.083, -11.33, 19.939], [-5.265, -8.848, 17.259], [-7.047, -9.951, 16.012], [-5.364, -10.333, 21.462], [-7.068, -7.791, 15.823], [-5.314, -7.328, 21.46], [-6.855, -8.803, 19.175], [-5.367, -11.328, 18.217], [-3.74, -16.372, 19.904], [-2.222, -13.858, 17.576], [-3.636, -14.797, 15.777], [-2.016, -15.36, 21.433], [-3.689, -12.731, 16.039], [-1.978, -12.347, 21.438], [-3.907, -13.89, 19.132], [-1.97, -16.349, 18.144], [-3.667, -11.342, 19.94], [-1.873, -8.868, 16.916], [-3.842, -10.062, 15.722], [-1.948, -10.309, 21.393], [-3.551, -7.648, 15.622], [-1.916, -7.398, 21.31], [-3.527, -8.857, 18.91], [-1.971, -11.406, 18.141], [-3.609, -6.346, 19.888], [-2.049, -3.928, 17.122], [-2.424, -5.36, 14.984], [-1.939, -5.361, 21.411], [-3.964, -3.107, 15.806], [-2.035, -2.387, 21.358], [-3.637, -3.885, 19.004], [-1.95, -6.316, 18.04], [-0.256, -16.344, 19.974], [1.377, -13.916, 17.437], [0.504, -15.26, 15.622], [1.476, -15.307, 21.394], [-0.672, -13.478, 15.647], [1.408, -12.33, 21.436], [-0.35, -13.879, 19.114], [1.476, -16.37, 18.178], [-0.283, -11.362, 19.881], [1.442, -8.839, 16.811], [-0.213, -10.328, 15.658], [1.401, -10.294, 21.313], [-0.214, -7.439, 15.688], [1.396, -7.358, 21.367], [-0.237, -8.847, 18.753], [1.372, -11.457, 18.08], [0.02, 0.016, 13.544], [-1.744, -1.946, 13.56], [1.012, -4.605, 13.564], [3.909, -7.314, 13.578], [-3.608, -3.9, 13.638], [-0.838, -6.54, 13.654], [2.18, -9.296, 13.644], [-5.576, -5.726, 13.573], [-2.695, -8.461, 13.594], [0.228, -11.095, 13.594], [-7.323, -7.704, 13.555], [-4.445, -10.417, 13.567], [-1.508, -13.093, 13.571], [-3.921, -12.704, 12.329], [4.457, -9.633, 12.31], [0.538, -2.316, 12.289], [3.391, -5.012, 12.338], [2.635, -11.57, 12.329], [-1.288, -4.24, 12.267], [1.558, -6.941, 12.328], [-6.007, -3.438, 12.308], [-3.166, -6.174, 12.258], [-0.262, -8.851, 12.303], [-7.848, -5.374, 12.3], [-4.994, -8.087, 12.303], [-2.098, -10.772, 12.306], [-4.448, -10.397, 10.965], [3.924, -7.316, 10.965], [0.0, 0.0, 10.965], [-7.325, -7.702, 10.965], [2.093, -9.242, 10.965], [-1.831, -1.925, 10.965], [1.046, -4.621, 10.965], [0.262, -11.167, 10.965], [-3.663, -3.851, 10.965], [-0.785, -6.546, 10.965], [-1.57, -13.093, 10.965], [-5.494, -5.776, 10.965], [-2.616, -8.472, 10.965], [-4.971, -8.087, 9.634], [3.401, -5.006, 9.634], [-3.924, -12.708, 9.634], [-7.849, -5.391, 9.634], [1.57, -6.931, 9.634], [4.448, -9.627, 9.634], [0.523, -2.31, 9.634], [-0.262, -8.857, 9.634], [2.616, -11.552, 9.634], [-1.308, -4.236, 9.634], [-2.093, -10.782, 9.634], [-6.017, -3.466, 9.634], [-3.139, -6.161, 9.634], [-5.494, -5.776, 8.19], [-7.325, -7.702, 8.19], [-4.448, -10.397, 8.19], [-1.57, -13.093, 8.19], [1.046, -4.621, 8.19], [3.924, -7.316, 8.19], [-10.203, -5.006, 8.19], [-0.785, -6.546, 8.19], [2.093, -9.242, 8.19], [-1.831, -1.925, 8.19], [-2.616, -8.472, 8.19], [0.262, -11.167, 8.19], [-3.663, -3.851, 8.19], [-6.017, -3.466, 7.068], [-7.849, -5.391, 7.068], [-4.971, -8.087, 7.068], [-2.093, -10.782, 7.068], [0.523, -2.31, 7.068], [3.401, -5.006, 7.068], [-3.924, -12.708, 7.068], [-1.308, -4.236, 7.068], [1.57, -6.931, 7.068], [4.448, -9.627, 7.068], [-3.139, -6.161, 7.068], [-0.262, -8.857, 7.068], [2.616, -11.552, 7.068]]}}, {"contact_thickness": "7 planes", "contact_strains": [0.0289, -0.02], "area_A2": 136.2, "weight": 0.5, "values": {"electron_barrier_eV": 0.206, "hole_barrier_eV": 0.91, "work_function_of_slab_underside_eV": 5.067, "vacuum_level_change_on_adding_sheet_eV": -0.121, "rigid_work_of_separation_J_per_m2": 2.763, "spacing_between_outer_planes_A": 2.054}, "largest_force_eV_per_A": 0.04, "structure_from_learned_potential": {"cell_A": [[-10.203, -5.006, 0.0], [6.802, -10.012, 0.0], [0.0, 0.0, 29.899]], "symbols": ["Ti", "Ti", "S", "S", "S", "S", "S", "S", "Ti", "Ti", "S", "S", "S", "S", "S", "S", "Ti", "Ti", "S", "S", "S", "S", "S", "S", "Ti", "Ti", "S", "S", "S", "S", "S", "S", "Ti", "Ti", "S", "S", "S", "S", "S", "S", "Ti", "Ti", "S", "S", "S", "S", "S", "S", "Ti", "Ti", "S", "S", "S", "S", "S", "S", "Ti", "Ti", "S", "S", "S", "S", "S", "S", "Ir", "Ir", "Ir", "Ir", "Ir", "Ir", "Ir", "Ir", "Ir", "Ir", "Ir", "Ir", "Ir", "Ir", "Ir", "Ir", "Ir", "Ir", "Ir", "Ir", "Ir", "Ir", "Ir", "Ir", "Ir", "Ir", "Ir", "Ir", "Ir", "Ir", "Ir", "Ir", "Ir", "Ir", "Ir", "Ir", "Ir", "Ir", "Ir", "Ir", "Ir", "Ir", "Ir", "Ir", "Ir", "Ir", "Ir", "Ir", "Ir", "Ir", "Ir", "Ir", "Ir", "Ir", "Ir", "Ir", "Ir", "Ir", "Ir", "Ir", "Ir", "Ir", "Ir", "Ir", "Ir", "Ir", "Ir", "Ir", "Ir", "Ir", "Ir", "Ir", "Ir", "Ir", "Ir", "Ir", "Ir", "Ir", "Ir", "Ir", "Ir", "Ir", "Ir", "Ir", "Ir", "Ir", "Ir", "Ir", "Ir", "Ir", "Ir"], "positions_A": [[-10.524, -11.393, 21.265], [-8.601, -8.885, 18.947], [-9.938, -9.15, 16.969], [-8.87, -10.406, 22.843], [-11.195, -7.494, 16.953], [-8.846, -7.451, 22.834], [-10.581, -8.905, 20.348], [-8.814, -11.362, 19.534], [-7.178, -16.449, 21.298], [-5.549, -14.004, 18.613], [-7.118, -15.428, 17.206], [-5.495, -15.459, 22.836], [-7.07, -12.815, 16.956], [-5.475, -12.452, 22.868], [-7.216, -13.951, 20.354], [-5.478, -16.444, 19.549], [-7.154, -11.404, 21.378], [-5.384, -8.895, 18.732], [-7.112, -10.01, 17.443], [-5.432, -10.419, 22.899], [-7.063, -7.96, 17.178], [-5.376, -7.388, 22.867], [-6.97, -8.885, 20.606], [-5.46, -11.42, 19.624], [-3.775, -16.456, 21.344], [-2.262, -13.933, 18.922], [-3.689, -14.827, 17.133], [-2.072, -15.434, 22.857], [-3.79, -12.792, 17.457], [-2.058, -12.423, 22.874], [-3.916, -13.96, 20.544], [-2.032, -16.416, 19.55], [-3.753, -11.419, 21.384], [-1.997, -8.999, 18.569], [-3.929, -10.03, 17.163], [-2.024, -10.387, 22.831], [-3.566, -7.906, 17.022], [-1.991, -7.449, 22.753], [-3.645, -8.924, 20.413], [-2.036, -11.45, 19.57], [-3.689, -6.406, 21.318], [-2.114, -4.029, 18.523], [-2.44, -5.437, 16.391], [-2.01, -5.412, 22.808], [-4.006, -3.208, 17.204], [-2.073, -2.473, 22.801], [-3.712, -3.956, 20.387], [-2.005, -6.425, 19.456], [-0.323, -16.404, 21.389], [1.29, -13.993, 18.8], [0.38, -15.279, 16.952], [1.399, -15.37, 22.823], [-0.667, -13.429, 17.042], [1.352, -12.433, 22.846], [-0.418, -13.932, 20.503], [1.405, -16.43, 19.577], [-0.349, -11.439, 21.341], [1.441, -9.014, 18.419], [-0.295, -10.04, 16.947], [1.346, -10.396, 22.779], [-0.314, -7.865, 17.034], [1.327, -7.437, 22.789], [-0.274, -8.928, 20.28], [1.301, -11.498, 19.514], [0.046, 0.015, 14.899], [-1.773, -1.952, 14.92], [1.01, -4.67, 14.926], [3.942, -7.281, 14.883], [-3.602, -3.933, 15.037], [-0.816, -6.646, 15.126], [2.407, -9.404, 15.29], [-5.572, -5.736, 14.942], [-2.724, -8.458, 14.864], [0.291, -10.974, 14.965], [-7.335, -7.73, 14.908], [-4.438, -10.434, 14.935], [-1.49, -13.016, 14.939], [-3.903, -12.707, 13.662], [4.479, -9.641, 13.65], [0.543, -2.322, 13.636], [3.388, -5.017, 13.663], [2.632, -11.56, 13.684], [-1.291, -4.263, 13.612], [1.549, -6.966, 13.678], [-5.997, -3.425, 13.657], [-3.183, -6.156, 13.591], [-0.301, -8.822, 13.589], [-7.857, -5.368, 13.64], [-5.016, -8.08, 13.639], [-2.099, -10.772, 13.657], [-4.448, -10.397, 12.276], [3.924, -7.316, 12.276], [0.0, 0.0, 12.276], [-7.325, -7.702, 12.276], [2.093, -9.242, 12.276], [-1.831, -1.925, 12.276], [1.046, -4.621, 12.276], [0.262, -11.167, 12.276], [-3.663, -3.851, 12.276], [-0.785, -6.546, 12.276], [-1.57, -13.093, 12.276], [-5.494, -5.776, 12.276], [-2.616, -8.472, 12.276], [-4.971, -8.087, 10.934], [3.401, -5.006, 10.934], [-3.924, -12.708, 10.934], [-7.849, -5.391, 10.934], [1.57, -6.931, 10.934], [4.448, -9.627, 10.934], [0.523, -2.31, 10.934], [-0.262, -8.857, 10.934], [2.616, -11.552, 10.934], [-1.308, -4.236, 10.934], [-2.093, -10.782, 10.934], [-6.017, -3.466, 10.934], [-3.139, -6.161, 10.934], [-5.494, -5.776, 9.573], [-7.325, -7.702, 9.573], [-4.448, -10.397, 9.573], [-1.57, -13.093, 9.573], [1.046, -4.621, 9.573], [3.924, -7.316, 9.573], [-10.203, -5.006, 9.573], [-0.785, -6.546, 9.573], [2.093, -9.242, 9.573], [-1.831, -1.925, 9.573], [-2.616, -8.472, 9.573], [0.262, -11.167, 9.573], [-3.663, -3.851, 9.573], [-6.017, -3.466, 8.195], [-7.849, -5.391, 8.195], [-4.971, -8.087, 8.195], [-2.093, -10.782, 8.195], [0.523, -2.31, 8.195], [3.401, -5.006, 8.195], [-3.924, -12.708, 8.195], [-1.308, -4.236, 8.195], [1.57, -6.931, 8.195], [4.448, -9.627, 8.195], [-3.139, -6.161, 8.195], [-0.262, -8.857, 8.195], [2.616, -11.552, 8.195], [0.262, -11.167, 7.0], [-1.57, -13.093, 7.0], [-5.494, -5.776, 7.0], [-2.616, -8.472, 7.0], [-10.203, -5.006, 7.0], [-7.325, -7.702, 7.0], [-4.448, -10.397, 7.0], [-1.831, -1.925, 7.0], [1.046, -4.621, 7.0], [3.924, -7.316, 7.0], [-3.663, -3.851, 7.0], [-0.785, -6.546, 7.0], [2.093, -9.242, 7.0]]}, "structure_after_dft": {"cell_A": [[-10.203, -5.006, 0.0], [6.802, -10.012, 0.0], [0.0, 0.0, 29.899]], "symbols": ["Ti", "Ti", "S", "S", "S", "S", "S", "S", "Ti", "Ti", "S", "S", "S", "S", "S", "S", "Ti", "Ti", "S", "S", "S", "S", "S", "S", "Ti", "Ti", "S", "S", "S", "S", "S", "S", "Ti", "Ti", "S", "S", "S", "S", "S", "S", "Ti", "Ti", "S", "S", "S", "S", "S", "S", "Ti", "Ti", "S", "S", "S", "S", "S", "S", "Ti", "Ti", "S", "S", "S", "S", "S", "S", "Ir", "Ir", "Ir", "Ir", "Ir", "Ir", "Ir", "Ir", "Ir", "Ir", "Ir", "Ir", "Ir", "Ir", "Ir", "Ir", "Ir", "Ir", "Ir", "Ir", "Ir", "Ir", "Ir", "Ir", "Ir", "Ir", "Ir", "Ir", "Ir", "Ir", "Ir", "Ir", "Ir", "Ir", "Ir", "Ir", "Ir", "Ir", "Ir", "Ir", "Ir", "Ir", "Ir", "Ir", "Ir", "Ir", "Ir", "Ir", "Ir", "Ir", "Ir", "Ir", "Ir", "Ir", "Ir", "Ir", "Ir", "Ir", "Ir", "Ir", "Ir", "Ir", "Ir", "Ir", "Ir", "Ir", "Ir", "Ir", "Ir", "Ir", "Ir", "Ir", "Ir", "Ir", "Ir", "Ir", "Ir", "Ir", "Ir", "Ir", "Ir", "Ir", "Ir", "Ir", "Ir", "Ir", "Ir", "Ir", "Ir", "Ir", "Ir"], "positions_A": [[-10.51, -11.402, 21.181], [-8.555, -8.898, 18.936], [-9.958, -9.158, 16.976], [-8.836, -10.39, 22.73], [-11.168, -7.454, 16.957], [-8.83, -7.434, 22.756], [-10.558, -8.885, 20.309], [-8.808, -11.37, 19.456], [-7.16, -16.408, 21.23], [-5.546, -13.926, 18.512], [-7.055, -15.28, 17.046], [-5.458, -15.424, 22.78], [-7.096, -12.636, 16.982], [-5.431, -12.426, 22.788], [-7.195, -13.91, 20.286], [-5.472, -16.406, 19.492], [-7.125, -11.411, 21.275], [-5.29, -8.912, 18.573], [-7.105, -9.988, 17.36], [-5.424, -10.392, 22.79], [-7.086, -7.893, 17.164], [-5.36, -7.371, 22.81], [-6.888, -8.86, 20.513], [-5.435, -11.409, 19.532], [-3.76, -16.428, 21.267], [-2.255, -13.883, 18.892], [-3.624, -14.889, 17.15], [-2.034, -15.411, 22.785], [-3.733, -12.782, 17.342], [-2.031, -12.4, 22.768], [-3.921, -13.937, 20.472], [-2.004, -16.402, 19.495], [-3.73, -11.399, 21.275], [-2.057, -8.933, 18.355], [-3.849, -10.239, 17.126], [-2.016, -10.364, 22.754], [-3.644, -7.662, 16.982], [-1.969, -7.451, 22.67], [-3.615, -8.907, 20.303], [-2.013, -11.43, 19.483], [-3.659, -6.393, 21.242], [-2.08, -3.979, 18.485], [-2.411, -5.378, 16.357], [-1.971, -5.414, 22.754], [-3.983, -3.144, 17.179], [-2.064, -2.441, 22.727], [-3.674, -3.926, 20.365], [-1.995, -6.388, 19.385], [-0.288, -16.392, 21.312], [1.347, -13.942, 18.788], [0.428, -15.268, 16.977], [1.44, -15.35, 22.743], [-0.642, -13.418, 17.001], [1.359, -12.38, 22.779], [-0.39, -13.908, 20.45], [1.439, -16.408, 19.518], [-0.331, -11.385, 21.245], [1.46, -8.948, 18.344], [-0.252, -10.112, 16.952], [1.364, -10.343, 22.697], [-0.321, -7.794, 16.973], [1.353, -7.421, 22.723], [-0.3, -8.906, 20.158], [1.342, -11.456, 19.442], [0.04, -0.008, 14.917], [-1.774, -1.938, 14.934], [1.034, -4.651, 14.943], [3.972, -7.309, 14.921], [-3.598, -3.924, 15.035], [-0.84, -6.571, 15.096], [2.257, -9.299, 15.134], [-5.564, -5.742, 14.955], [-2.731, -8.46, 14.983], [0.254, -11.05, 14.983], [-7.341, -7.701, 14.923], [-4.462, -10.405, 14.947], [-1.539, -13.042, 14.954], [-3.899, -12.705, 13.701], [4.47, -9.637, 13.677], [0.534, -2.324, 13.668], [3.389, -5.014, 13.702], [2.632, -11.561, 13.723], [-1.285, -4.253, 13.633], [1.551, -6.948, 13.699], [-6.01, -3.44, 13.672], [-3.173, -6.174, 13.627], [-0.275, -8.844, 13.635], [-7.843, -5.368, 13.671], [-5.002, -8.084, 13.677], [-2.089, -10.77, 13.685], [-4.448, -10.397, 12.312], [3.924, -7.316, 12.312], [0.0, 0.0, 12.312], [-7.325, -7.702, 12.312], [2.093, -9.242, 12.312], [-1.831, -1.925, 12.312], [1.046, -4.621, 12.312], [0.262, -11.167, 12.312], [-3.663, -3.851, 12.312], [-0.785, -6.546, 12.312], [-1.57, -13.093, 12.312], [-5.494, -5.776, 12.312], [-2.616, -8.472, 12.312], [-4.971, -8.087, 10.979], [3.401, -5.006, 10.979], [-3.924, -12.708, 10.979], [-7.849, -5.391, 10.979], [1.57, -6.931, 10.979], [4.448, -9.627, 10.979], [0.523, -2.31, 10.979], [-0.262, -8.857, 10.979], [2.616, -11.552, 10.979], [-1.308, -4.236, 10.979], [-2.093, -10.782, 10.979], [-6.017, -3.466, 10.979], [-3.139, -6.161, 10.979], [-5.494, -5.776, 9.642], [-7.325, -7.702, 9.642], [-4.448, -10.397, 9.642], [-1.57, -13.093, 9.642], [1.046, -4.621, 9.642], [3.924, -7.316, 9.642], [-10.203, -5.006, 9.642], [-0.785, -6.546, 9.642], [2.093, -9.242, 9.642], [-1.831, -1.925, 9.642], [-2.616, -8.472, 9.642], [0.262, -11.167, 9.642], [-3.663, -3.851, 9.642], [-6.017, -3.466, 8.249], [-7.849, -5.391, 8.249], [-4.971, -8.087, 8.249], [-2.093, -10.782, 8.249], [0.523, -2.31, 8.249], [3.401, -5.006, 8.249], [-3.924, -12.708, 8.249], [-1.308, -4.236, 8.249], [1.57, -6.931, 8.249], [4.448, -9.627, 8.249], [-3.139, -6.161, 8.249], [-0.262, -8.857, 8.249], [2.616, -11.552, 8.249], [0.262, -11.167, 7.07], [-1.57, -13.093, 7.07], [-5.494, -5.776, 7.07], [-2.616, -8.472, 7.07], [-10.203, -5.006, 7.07], [-7.325, -7.702, 7.07], [-4.448, -10.397, 7.07], [-1.831, -1.925, 7.07], [1.046, -4.621, 7.07], [3.924, -7.316, 7.07], [-3.663, -3.851, 7.07], [-0.785, -6.546, 7.07], [2.093, -9.242, 7.07]]}}], "notes_on_the_results": {"notes": ["in the first cell, the atoms of the sheet's lowest plane lie from 1.40 to 2.45 Å over the contact's top plane, and the barriers are means over places that differ by up to 0.25 eV", "in the second cell, the atoms of the sheet's lowest plane lie from 1.38 to 2.38 Å over the contact's top plane, and the barriers are means over places that differ by up to 0.20 eV", "in the slab's own method the sheet's conduction edge lies at −0.15 eV from the Fermi level, so with 0.1 eV of smearing electrons enter that band and hold the Fermi level there; the electron barrier uses HSE06's edge with its spin–orbit shift, which lies at +0.37 eV from that one", "a bond in the sheet has changed by over 10%, so the barriers only say where the free sheet's edges would lie"]}, "run_times": ["starting structure from the learned potential PET-MAD, 2 runs (142 to 155 atoms): 151 to 244 s each on 16 vCPUs (AMD EPYC).", "r²SCAN+rVV10 relaxation in our DFT code, 2 runs (142 to 155 atoms): 1,277 to 4,987 s each on 60 vCPUs (AMD EPYC, Intel Xeon).", "r²SCAN+rVV10 single point in our DFT code, 2 runs (142 to 155 atoms): 216 to 220 s each on 60 vCPUs (AMD EPYC, Intel Xeon).", "r²SCAN+rVV10 single points on the whole and its two parts in our DFT code, 2 runs (142 to 155 atoms): 438 to 485 s each on 60 vCPUs (AMD EPYC, Intel Xeon).", "single point in r²SCAN+rVV10, in our DFT code, 2 runs (78 to 91 atoms): 225 to 414 s each on 16 vCPUs (AMD EPYC, Intel Xeon)."]}